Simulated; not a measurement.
{"formula": "AgVWO6", "space_group": "P-31c", "property": "band gap", "method": {"name": "HSE06, without phonons or spin–orbit coupling, but for the values that name the coupling", "program": "dft", "known_error": "In our tests on nine compounds of Cu with an early transition metal, HSE06 was usually too wide, by 0.3 eV on average, and in two such oxides of Ag it was within 0.25."}, "notes": ["HSE06's band edges were sought on its k-mesh, at points where the ground state's bands lie at or near their edges, and where its own levels pointed to a narrower gap. So a place that symmetry doesn't fix is usually taken from those bands, and is only rough.", "The change that spin–orbit coupling makes to the gap is from HSE06 made self-consistent with it.", "Coordinates of k are in the reciprocal axes of the conventional cell."], "values": {"band_gap_eV": 1.51, "gap_type": "indirect", "valence_top_at": "M", "conduction_bottom_at": "near k = (0.33, 0.33, 0.48)", "least_direct_gap_eV": 1.69, "least_direct_gap_at": "near k = (0.41, 0.19, 0.16)", "band_gap_with_spin_orbit_eV": 1.48, "least_direct_gap_with_spin_orbit_eV": 1.66}, "structure": {"cell": {"a": 5.041, "c": 9.904}, "sites": [["Ag", "2b", 0, 0, 0], ["V", "2c", "1/3", "2/3", 0.25], ["W", "2d", "2/3", "1/3", 0.25], ["O", "12i", 0.0057, 0.3834, 0.1431]], "relaxed_in": "r²SCAN", "starting_structure": "a calculated one from the Alexandria database"}, "ground_state": {"method": "r²SCAN", "program": "dft", "energy_above_hull_meV_per_atom": 94, "band_gap_eV": 0.68, "band_gap_with_spin_orbit_eV": 0.65, "magnetic_order": "none"}, "run_times": {"this_property": ["HSE06 single point with band energies, 2 runs (18 atoms): 20 s (32 k-points, bands at 2 k-points) and 46 s (75 k-points, bands at 5 k-points) on 16 vCPUs (AMD EPYC).", "HSE06+SOC single point with band energies (18 atoms, 32 k-points, bands at 2 k-points): 1.8 min on 32 vCPUs (AMD EPYC).", "Together these used 75 vCPU-minutes."]}}